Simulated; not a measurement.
{"property": "formation energy and charge levels of a defect in a 2D semiconductor or insulator", "host": "monolayer GaS (GaSe type)", "formula": "GaS", "defect": "H on a site of S", "symbol": "H_S", "series": ["Atoms on a site of S, in monolayer GaS, with what is put in changing", "Monolayers with H on the site of an anion, with the host changing"], "method": "Plane-wave PAW DFT in our DFT code, on a free-standing monolayer that repeats only in its plane, with no symmetry and no vibrations. r²SCAN+rVV10 made 73 rough relaxations in a cell of 48 sites at one k-point, from different sites, remade bonds, random moves and net spins, and from the lowest neutral shapes among 120 relaxations in the learned potential PET-MAD and in another. r²SCAN+rVV10 relaxed the lowest few at each charge in the main cell of 144 sites at Γ, and HSE06, which has no dispersion here, relaxed the lowest few of those, and each charge's shape at the next. r²SCAN+rVV10 also tried HSE06's lowest. rev-vdW-DF2 relaxed only r²SCAN+rVV10's lowest, or failing that HSE06's. Each of these three functionals has its own lattice, which is held. Forces were brought under 0.025 eV/Å. The charges from −2 to +2 were tried. The screened hybrid is a single point on HSE06's structure. It is r²SCAN with a share of exact exchange that follows the sheet's calculated screening, from 15% at short range to 100% at long range. Spin–orbit coupling is only in the values that name it, which are single points with any moment along the normal. Each listed charge's lowest state in the main cell was tested by our DFT code's search for lower electronic states. A charged cell is corrected to a lone defect by our own form of the dielectric-slab correction (after Komsa and others, Phys. Rev. X 4, 031044), with r²SCAN+rVV10's static polarisabilities and the far atoms' potentials.", "lab_check_and_known_error": "This kind missed its lab check for levels, sites and ionisation energies, and passed it for the type of doping. The levels were measured by tunnelling in Mo and W dichalcogenides on substrates, while these sheets are free, and are themselves uncertain by 0.1 to 0.35 eV. With spin–orbit shifts added, HSE06's one-electron levels missed 21 measured depths by 0.30 eV on average (14% of the gap, against a mark of 10%), mostly by being shallower, and ordered 87% of clearly different pairs rightly. Its charge transition levels missed 12 by 0.29 eV (15%), the screened hybrid's by 0.27 (14%), and both ordered only 55% rightly. HSE06 had the measured type of doping in 24 of 26 cases, and the site, shape or spin in 10 of 14, some of them measured on thicker crystals, and two hosts' ionisation energies missed by 3% on average. Before doubtful measurements were set aside those were 25 of 29, 10 of 15 and, for three hosts, 6%. No formation energy was checked against a measurement. In r²SCAN+rVV10, and mostly in Mo and W dichalcogenides, a cell about twice as large moved formation energies and levels by 0.02 eV on average (under 1% of the mean energy or gap), though a shallow carrier's can move by 0.2. In that functional VASP repeated 49 formation energies to 0.02 eV on average (0.7% of their mean size), and 99 levels to under 0.01 eV (0.3% of the gap). In 59 cases from across this kind, a search with three times the starts found an HSE06 state that was over 0.1 eV lower (4% of a typical gap) at 10 of 195 charges, by up to 0.85 eV, though at none in a Mo or W dichalcogenide.", "definitions": "A defect counts as named while its guests stay near their sites and no other atom leaves its own by most of a bond. Other defects of the same atoms, such as swaps, weren't searched in full. Charge transition levels are thermodynamic, between the lowest shapes and spins found at each charge, and include the weakly screened energy of charging a sheet in vacuum. Of the band gaps, only the screened hybrid's and G₀W₀'s have that energy too, so a level just beyond another method's edge (a negative depth) can be inside a free sheet's gap. The screened hybrid's depths can be a few tenths of an eV too large, as its gap is mostly wider than G₀W₀'s and lacks spin–orbit coupling. A substrate or a dielectric would narrow the gap, and make donors and acceptors shallower. A carrier spreads over the cell if its mean weight on the outer half of the atoms is over 60% of that on all. A charge that is only such a carrier isn't counted, and a method that doesn't hold a charge has no value for its levels. A defect that is positive at mid-gap acts as a donor, and one that is negative as an acceptor, while a neutral one may still be a deep trap. There two charges are given where a level lies within 0.1 eV, and a neutral defect's spread carrier counts as given up. The screening length is 2π times the in-plane polarisability. One-electron levels are Kohn–Sham eigenvalues above that method's valence band, aligned by the far atoms with no charge correction. They're among the ten bands on either side of the last filled one, less those that spread over the cell. Without spin or spin–orbit coupling each holds two electrons. HSE06's solid reservoirs have r²SCAN+rVV10's cells, which are scaled to its own minimum unless they hold layers, chains or molecules. In a limit that is rich in one of the host's elements, the monolayer sets the other's, and no further compound is considered. A method in which the monolayer is unstable against its elements has no such limits. Heights count from the bent sheet, and nearest atoms are in Å from the defect's middle, with z along the normal. Moments are Hirshfeld's. A small v is a vacancy.", "notes": ["At the charge +2, r²SCAN+rVV10 didn't hold a further hole at the defect.", "In r²SCAN+rVV10 the level to the charge -2 lies well inside the conduction band, and isn't listed."], "host_values": {"lattice_constants_Å": {"HSE06": [3.598], "r²SCAN+rVV10": [3.577], "rev-vdW-DF2": [3.61]}, "bonds_in_HSE06_Å": {"Ga–S": [2.33], "Ga–Ga": [2.46]}, "band_gap_eV": {"HSE06": 3.24, "screened hybrid": 4.29, "r²SCAN+rVV10": 2.81, "rev-vdW-DF2": 2.43, "r²SCAN+rVV10 with spin–orbit coupling": 2.8, "G₀W₀ from r²SCAN, on HSE06's structure": 4.25}, "valence_band_from_the_vacuum_eV": {"HSE06": -6.78, "screened hybrid": -7.34, "r²SCAN+rVV10": -6.49, "rev-vdW-DF2": -6.45, "r²SCAN+rVV10 with spin–orbit coupling": -6.49}, "static_screening_length_in_r²SCAN+rVV10_Å": 32.8, "carriers_trapped_by_the_perfect_sheet": {"about": "In the same cells and methods, the sheet with no defect was searched for a pair of holes or of electrons that traps itself, from joined atoms and broken bonds, and in HSE06 for a single carrier, from a few distortions. A positive depth means that they are lower trapped than in the band, and a negative one that the state is metastable. No barrier to trapping was calculated, and none of this was checked against a measurement.", "states": [{"carriers": "two electrons", "structure_in_HSE06": "Of the host's atoms, these have drawn together: Ga–Ga from 4.36 to 2.71 Å. Of the host's atoms, these have drawn apart: Ga–S from 2.33 to 3.26 Å and Ga–S from 2.33 to 3.27 Å.", "transition": "(0/-2)", "below_the_conduction_band_eV": {"HSE06": -0.64, "screened hybrid": -0.13, "r²SCAN+rVV10": -0.77}}, {"carriers": "a hole", "structure_in_HSE06": "No bond is made or broken. The largest moment is 0.12 μB, on Ga.", "transition": "(+1/0)", "above_the_valence_band_eV": {"HSE06": -0.27, "screened hybrid": 0.25}}, {"carriers": "two holes", "structure_in_HSE06": "Of the host's atoms, these have drawn apart: Ga–Ga from 2.46 to 4.32 Å.", "transition": "(+2/0)", "above_the_valence_band_eV": {"HSE06": -0.43, "screened hybrid": 0.01, "r²SCAN+rVV10": -0.83}}]}, "formation_energy_eV_per_formula_unit": {"HSE06": -1.55, "r²SCAN+rVV10": -1.46, "rev-vdW-DF2": -1.28}}, "formation_energy_when_neutral_eV": {"from H₂ gas and α-S": {"HSE06": 3.44, "r²SCAN+rVV10": 3.4, "rev-vdW-DF2": 3.1}, "on the two limits": "They are lower bounds, since a guest's own compounds with the host's elements may form first, which can raise them by several eV.", "Ga-rich, with H from H₂ gas": {"HSE06": 1.89, "r²SCAN+rVV10": 1.93, "rev-vdW-DF2": 1.82}, "S-rich, with H from H₂ gas": {"HSE06": 3.44, "r²SCAN+rVV10": 3.4, "rev-vdW-DF2": 3.1}}, "charge_with_the_Fermi_level_at_mid_gap": {"HSE06": "+1 or 0", "screened hybrid": "+1 or 0", "r²SCAN+rVV10": "0", "rev-vdW-DF2": "+1 or 0"}, "charges_stable_within_the_gap": {"HSE06": [1, 0, -1], "screened hybrid": [1, 0, -1]}, "charge_transition_levels": [{"transition": "(+1/0)", "from_the_vacuum_eV": {"HSE06": -5.13, "screened hybrid": -5.23, "r²SCAN+rVV10": -5.23, "rev-vdW-DF2": -5.32, "r²SCAN+rVV10 with spin–orbit coupling": -5.23}, "above_the_valence_band_eV": {"HSE06": 1.64, "screened hybrid": 2.11, "r²SCAN+rVV10": 1.27, "rev-vdW-DF2": 1.13, "r²SCAN+rVV10 with spin–orbit coupling": 1.26}, "below_the_conduction_band_eV": {"HSE06": 1.6, "screened hybrid": 2.18, "r²SCAN+rVV10": 1.54, "rev-vdW-DF2": 1.3, "r²SCAN+rVV10 with spin–orbit coupling": 1.54}}, {"transition": "(0/-1)", "from_the_vacuum_eV": {"HSE06": -4.83, "screened hybrid": -4.87, "r²SCAN+rVV10": -4.81, "rev-vdW-DF2": -5.0, "r²SCAN+rVV10 with spin–orbit coupling": -4.81}, "above_the_valence_band_eV": {"HSE06": 1.95, "screened hybrid": 2.47, "r²SCAN+rVV10": 1.68, "rev-vdW-DF2": 1.45, "r²SCAN+rVV10 with spin–orbit coupling": 1.68}, "below_the_conduction_band_eV": {"HSE06": 1.29, "screened hybrid": 1.82, "r²SCAN+rVV10": 1.12, "rev-vdW-DF2": 0.98, "r²SCAN+rVV10 with spin–orbit coupling": 1.12}}], "agreement_of_the_methods": "HSE06, r²SCAN+rVV10 and rev-vdW-DF2 agree on the sign of the formation energy from the elements, and span 0.34 eV, or 10% of the largest. HSE06, screened hybrid, r²SCAN+rVV10 and rev-vdW-DF2 agree on its charge at mid-gap, though a level lies close to there. From the vacuum, the 4 functionals' (+1/0) levels span 0.19 eV, or 6% of HSE06's gap. From the vacuum, the 4 functionals' (0/-1) levels span 0.19 eV, or 6% of HSE06's gap.", "states": [{"charge": 1, "method": "HSE06", "net_spin_μB": 0, "structure": "One H lies 0.65 Å inwards and 0.53 Å sideways from a site of S, with 2 Ga at 1.85 and 1.87 Å. From it, that site's other neighbours are 1 Ga at 3.02 Å.", "Bader_charges_e": ["H -0.47"], "one_electron_levels_in_the_gap_eV": {"HSE06": ["2.42: empty, 65% on Ga, 28% on S, 8% on H", "2.71: empty, 57% on Ga, 30% on S, 14% on H"], "r²SCAN+rVV10 with spin–orbit coupling": ["1.93 (×2): empty", "2.20 (×2): empty"]}, "charge_correction_eV": 0.78, "nearest_atoms": ["H 0.00 0.00 1.56", "Ga 1.70 0.58 1.11", "Ga -1.71 0.58 1.10", "Ga 0.00 -2.96 0.99", "S 1.76 2.58 2.25", "S -1.76 2.58 2.25", "S 3.43 -0.52 2.23", "S -3.44 -0.52 2.24", "Ga 1.78 0.53 -1.35", "Ga -1.79 0.53 -1.35", "S -1.76 -3.64 2.26", "S 1.76 -3.64 2.25"]}, {"charge": 0, "method": "HSE06", "net_spin_μB": 1, "structure": "One H lies 0.52 Å inwards and 0.70 Å sideways from a site of S, with 1 Ga at 1.67 Å. From it, that site's other neighbours are 2 Ga at 1.99 and 2.78 Å.", "largest_moments_μB": ["Ga 0.29", "Ga 0.14", "Ga 0.08", "Ga 0.07"], "Bader_charges_e": ["H -0.44"], "one_electron_levels_in_the_gap_eV": {"HSE06": ["1.30: up, filled, 60% on Ga, 30% on S, 10% on H", "2.90: up, empty, 59% on Ga, 31% on S, 9% on H", "0.01: down, filled, 65% on S, 35% on Ga", "2.33: down, empty, 61% on Ga, 29% on S, 10% on H", "3.13: down, empty, 59% on Ga, 33% on S, 8% on H"], "r²SCAN+rVV10 with spin–orbit coupling": ["0.02: filled", "1.09: filled", "1.82: empty", "2.46: empty", "2.65: empty"]}, "nearest_atoms": ["H 0.00 0.00 1.72", "Ga 1.48 0.52 1.15", "Ga -1.90 0.18 1.16", "Ga -0.50 -2.66 1.11", "S 1.56 2.54 2.27", "S -2.00 2.32 2.23", "S 3.22 -0.60 2.25", "S 1.38 -3.63 2.21", "Ga 1.54 0.43 -1.31", "S -3.80 -0.68 2.28", "Ga -0.27 3.50 1.20"], "next_states_found": [{"higher_by_eV": {"HSE06": 0.01}, "net_spin_μB": 1, "structure": "One H lies 0.45 Å inwards and 0.62 Å sideways from a site of S, with 1 Ga at 1.62 Å. From it, that site's other neighbours are 2 Ga at 2.43 and 2.46 Å. Around a taken site of S, Ga–Ga has closed from 3.60 to 3.10 Å."}, {"higher_by_eV": {"HSE06": 0.01}, "net_spin_μB": 1, "structure": "One H lies 0.51 Å inwards and 0.78 Å sideways from a site of S, with 2 Ga at 1.77 and 1.80 Å. From it, that site's other neighbours are 1 Ga at 2.93 Å."}]}, {"charge": -1, "method": "HSE06", "net_spin_μB": 0, "structure": "One H lies 0.16 Å inwards and 0.88 Å sideways from a site of S, with 1 Ga at 1.56 Å. From it, that site's other neighbours are 2 Ga at 2.57 and 2.59 Å. Of the host's atoms, these have drawn together: Ga–Ga from 3.60 to 2.60 Å.", "Bader_charges_e": ["H -0.40"], "one_electron_levels_in_the_gap_eV": {"HSE06": ["0.08: filled, 62% on S, 36% on Ga", "0.17: filled, 64% on S, 36% on Ga", "1.11: filled, 60% on Ga, 33% on S, 7% on H"], "r²SCAN+rVV10 with spin–orbit coupling": ["0.08 (×2): filled", "0.17 (×2): filled", "1.04 (×2): filled"]}, "charge_correction_eV": 0.77, "nearest_atoms": ["H 0.00 0.00 2.15", "Ga 1.13 0.66 1.30", "Ga -1.12 -2.14 1.24", "Ga -2.42 0.12 1.24", "S 2.97 -0.38 2.31", "S 1.14 2.77 2.31", "S 0.86 -3.30 2.25", "S -2.44 2.41 2.25", "Ga 1.06 0.62 -1.18"]}], "lowest_neutral_shapes_of_the_search": [{"method": "r²SCAN+rVV10, roughly, in the small cell", "above_the_lowest_eV": 0.0, "net_spin_μB": 1, "structure": "One H lies 0.51 Å inwards and 0.72 Å sideways from a site of S, with 1 Ga at 1.68 Å. From it, that site's other neighbours are 2 Ga at 1.92 and 2.79 Å."}, {"method": "r²SCAN+rVV10, roughly, in the small cell", "above_the_lowest_eV": 0.05, "net_spin_μB": 1, "structure": "One H lies 0.50 Å inwards and 0.59 Å sideways from a site of S, with 1 Ga at 1.63 Å. From it, that site's other neighbours are 2 Ga at 2.26 and 2.50 Å. Around a taken site of S, Ga–Ga has closed from 3.58 to 3.08 Å."}], "run_times": ["r²SCAN+rVV10 single point in our DFT code (48 atoms): 14 s on 4 vCPUs (AMD EPYC).", "r²SCAN+rVV10 rough relaxations of the search, up to eight in turn, in our DFT code, 17 runs (48 atoms): 35 to 1,703 s each on 4 vCPUs (AMD EPYC, Intel Xeon).", "relaxations with a learned potential, and not DFT (48 atoms): 9 s on one shared H100.", "relaxations with the learned potential PET-MAD, and not DFT (48 atoms): 66 s on 16 vCPUs (Intel Xeon).", "r²SCAN+rVV10 single point in our DFT code, 5 runs (144 atoms): 40 to 193 s each on 16 vCPUs (AMD EPYC, Intel Xeon).", "r²SCAN+rVV10 relaxation in our DFT code, 9 runs (144 atoms): 107 to 748 s each on 16 vCPUs (AMD EPYC, Intel Xeon, Intel Xeon 6975P-C).", "HSE06 single point in our DFT code (144 atoms): 17 s on one H200.", "HSE06 relaxation in our DFT code, 4 runs (144 atoms): 430 to 1,060 s each on 16 vCPUs (AMD EPYC 9755, Intel Xeon).", "HSE06 relaxation in our DFT code, 5 runs (144 atoms): 17 to 34 s each on one H100.", "HSE06 search for a lower electronic state in our DFT code, 4 runs (144 atoms): 44 to 66 s each on one H100.", "r²SCAN+rVV10 search for a lower electronic state in our DFT code, 4 runs (144 atoms): 210 to 740 s each on 16 vCPUs (AMD EPYC, Intel Xeon).", "screened hybrid single point in our DFT code (144 atoms): 36 s on one H200.", "screened hybrid single point with a search for a lower electronic state in our DFT code, 3 runs (144 atoms): 61 to 133 s each on one H100.", "rev-vdW-DF2 single point in our DFT code (144 atoms): 67 s on 16 vCPUs (AMD EPYC).", "rev-vdW-DF2 relaxation with a search for a lower electronic state in our DFT code, 3 runs (144 atoms): 120 to 294 s each on 16 vCPUs (AMD EPYC, Intel Xeon).", "r²SCAN+rVV10 spin–orbit single point in our DFT code (144 atoms): 14 s on one H200.", "r²SCAN+rVV10 spin–orbit single point with a search for a lower electronic state in our DFT code, 3 runs (144 atoms): 15 to 43 s each on one H100."]}